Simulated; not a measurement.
{"formula": "InGeSe", "space_group": "R-3m", "property": "point defect", "of": {"defect": "Ge vacancy"}, "method": {"name": "r²SCAN+rVV10 supercell at one k-point, searched from several starting structures in PBEsol, corrected for its size, and set against HSE06's band edges", "program": "VASP 6.6.1, with our DFT code for the band edges and the permittivity, and pydefect 0.10.1 for the correction", "known_error": "This sort of defect wasn't checked systematically, but donors' levels deeper than 0.1 eV were 0.4 eV from measured ones on average, and anion vacancies' 0.6 eV; formation energies were 0.5 eV off for Schottky and Frenkel pairs, nearly all in halides, and a like calculation of neutral oxygen vacancies was 0.8 eV off."}, "caution": "Some of these results are doubtful; see the notes after them.", "values": {"host_band_gap_eV": 0.75, "stable_charges": [0, -1, -2], "transition_levels": [{"charges": "0/-1", "above_valence_band_eV": null, "below_conduction_band_eV": null}, {"charges": "-1/-2", "above_valence_band_eV": 0.47, "below_conduction_band_eV": 0.28}], "formation_energy_with_fermi_level_at_valence_band_top_eV": {"0": null, "-1": 2.63, "-2": 3.1, "-3": 4.71}, "formation_energy_with_fermi_level_in_mid_gap_eV": 2.26, "growth_for_these_energies": {"favours_the_defect": "most", "chemical_potentials_from_elements_at_0_K_eV": {"Ge": 0.0}, "in_equilibrium_with": ["the phases into which the crystal would decompose, in its place", "elemental Ge"]}, "unpaired_electrons": {"0": 0, "-1": 1, "-2": 0}, "capture_of_a_carrier": {"charge_before": -2, "captures": "hole", "zero_phonon_line_eV": 0.47, "relaxation_energy_eV": 0.19, "mean_phonon_energy_meV": 22, "huang_rhys_factor": 8.6, "classical_barrier_to_nonradiative_capture_eV": 0.1, "emission_peak_if_radiative_eV": 0.28, "emission_width_at_300_K_eV": 0.24}}, "structure": {"cell": {"a": 4.016, "c": 35.146}, "sites": [["In", "6c", 0, 0, 0.2529], ["Ge", "6c", 0, 0, 0.1784], ["Se", "6c", 0, 0, 0.3779]], "relaxed_in": "r²SCAN+rVV10", "starting_structure": "a calculated one from the Alexandria database"}, "ground_state": {"method": "r²SCAN+rVV10", "program": "our DFT code", "energy_above_hull_meV_per_atom": 6, "magnetic_order": "none"}, "notes_on_the_results": {"notes": ["Charges from +2 to −4 were calculated, in a supercell of 48 atoms whose images lie 10.6 Å apart. There, at one mean-value k-point, away from Γ, VASP relaxed 22 defect structures with PBEsol, and then, with r²SCAN+rVV10, the best at each charge that the defect held. A relaxation stops, often at its first step in the second functional, once it is predicted to gain under 4 meV more in the first or 8 meV in the second, and that gain is counted. One that runs out of steps may have up to 50 meV left. The size correction (after Kumagai and Oba) uses a static permittivity of 8.6 to 12.0 by axis, from our DFT code's perturbation theory with r²SCAN. That functional gives this crystal a direct gap of only 0.43 eV, so the permittivity is a rough one, from a coarse k-mesh that avoids the points of high symmetry.", "Aligned by the mean electrostatic potential, HSE06's valence-band top lies 0.15 eV below r²SCAN+rVV10's, and its conduction-band bottom 0.19 eV above r²SCAN+rVV10's, whose gap is 0.41 eV with the supercell's settings. Unless it is said below, a deep level stays put while those edges move, so its depth changes by that edge's shift.", "At a charge of 0, one In atom nearby moves 1.2 Å towards the site, and then has 3 Se at 2.75 to 2.90 Å and 2 Ge at 2.84 to 2.92 Å. At a charge of −1, with one unpaired electron and 43% of the atoms' spin on two Ge, one In atom nearby moves 1.4 Å towards the site, and then has 3 Ge at 2.82 to 2.98 Å and 3 Se at 2.85 to 2.95 Å. At a charge of −2, one In atom nearby moves 1.5 Å towards the site, and then has 3 Ge at 2.76 to 2.81 Å and 3 Se at 2.90 to 2.99 Å.", "These energies put the crystal 6 meV per atom above its competing phases of other formulas, which is within the functional's error, so it is taken as level with them, which narrows the chemical potentials' range or fixes them.", "At a charge of −2 the defect can capture a hole from the valence-band top, which frees 0.47 eV. The atoms then move, by 2.8 amu^½ Å in mass-weighted distance, and give 0.19 eV to phonons, so the emission peaks at 0.28 eV. Of that relaxation, 0.03 eV is the correction for the cell's size, mostly for the ions' polarisation beyond it. The motion and its forces are only those within the cell. By the forces that set off that motion, the phonons' mean energy is 22 meV, and so the Huang–Rhys factor is 8.6. That makes the band 0.15 eV wide at half its height in the cold, and 0.24 eV at 300 K. The two states' parabolas cross 0.10 eV up, which is the classical barrier to capture without light. Any error in HSE06's gap passes into these energies. Stiff modes rule the phonons' mean energy, so the Huang–Rhys factor is a lower bound. In our tests in GaN, this method's emission peaks were 0.15 to 0.9 eV too low.", "That near the conduction-band bottom, and at so high a charge, (−1/−2) may not lie in the gap at all, given the error of the correction for the cell's size.", "These numbers aren't settled, and are only for information. With the Fermi level at the valence-band top, the formation energy came out at 2.46 eV at a charge of 0. Counted from the valence-band top, the runs put the level (0/−1) at 0.17 eV.", "With the Fermi level at the valence-band top, the formation energy is 3.60 eV at a charge of +2 and 6.12 eV at −4. By these runs those charges are never stable, and in a larger cell the defect may not keep them.", "The energy at a charge of 0 and the levels beside it aren't settled, since they turn on whether one of its orbitals shifts with a band edge from r²SCAN to HSE06. The size correction reaches 1.7 eV, so the energy at a charge of −3 is less sure. Only the nearest neighbours are listed, so longer bonds may be left out.", "The remaining notes are on the crystal's structure and ground state.", "In r²SCAN+rVV10, a gap as narrow as this crystal's is often half the real one, or less."]}, "run_times": {"this_property": ["Our DFT code, r²SCAN single point, 2 runs (6 atoms): 4 s (100 k-points) and 13 s (338 k-points) on 4 vCPUs.", "Our DFT code, r²SCAN single point with band energies, 3 runs (6 atoms): from 6 s (98 k-points, bands at 4 k-points) to 8 s (169 k-points, bands at 88 k-points) on 4 vCPUs, summing to 21 s.", "Our DFT code, HSE06 single point (6 atoms, 98 k-points): 21 s on 16 vCPUs (AMD EPYC).", "Our DFT code, r²SCAN DFPT permittivity and Born charges with their ground state (6 atoms, 64 k-points): 5.1 min on 4 vCPUs (AMD EPYC).", "Our DFT code, r²SCAN DFPT Γ-point phonons with their ground state (6 atoms, 64 k-points): 9.5 min on 4 vCPUs (AMD EPYC).", "pydefect, finite-size charge corrections, 26 runs: 2 to 3 s each on 4 vCPUs, summing to 60 s.", "Its runs, timed or not, include those on the perfect crystal, and any on an element, but not those behind its hull of competing phases."]}}